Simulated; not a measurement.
{"material": "amorphous Si₅₅B₂₃Al₂₂ oxide", "family": "silicate glasses and oxynitrides", "design": {"base": "Si", "second": "Al", "second_percent": 22, "third": "B", "third_percent": 23, "fourth": null, "fourth_percent": 0, "nitrogen": 0}, "nominal_atomic_percent": {"Al": 7.93, "B": 8.29, "O": 63.96, "Si": 19.82}, "method": "One cell of this glass, which learned potentials quenched from the melt and DFT then relaxed. One cell's values scatter about the glass's. Springs kept the hot anions from pairing. So fast a quench leaves more disorder than a real glass has, and the composition may really crystallise or unmix. VASP then calculated the cells in r²SCAN+rVV10 at one k-point, without spin. A cell counts as relaxed if no force is over 0.15 eV/Å. A learned potential proposes how the ions follow a strain or a field, and directions in which it slides are pinned. That can leave one cell's modulus a fifth too high. The moduli are Voigt's averages, an upper bound. Neighbours are counted within 1.32 times the cation's usual distance to its three nearest anions, and their means are over the cations. The mean bond length averages each kind of bond's median. The formation energy is from the elements' crystals and molecules, whose runs had their own cutoff and k-meshes, with no correction. The electrons' responses are plain r²SCAN's. The spectrum is of independent electrons on a finer mesh, with the empty bands raised by HSE06's shift. Tauc's line is fitted where α is 30,000 to 200,000 per cm, and no gap is given where it ends well below the cells' lowest transitions. The index is at 633 nm, from ε∞ in a finite field, with that spectrum's dispersion.", "check_against_measurements": {"summary": "Against measurements on dense films and bulk glasses of oxides and oxynitrides, this method's mean error, and its root-mean-square error in a change, were: density 1% low and 5% (45 cases); Young's modulus 18% low and 21% (29 cases); index 1% high and 3% (34 cases); dielectric constant κ 3% low and 37% (76 cases); Tauc gap 13% low and 23% (31 cases, and 1 with no value). Over amorphous materials of all sorts, they were 1% high and 2% for 50 bond lengths, and 1% high and 13% for 53 coordination numbers. No formation energy or thermal conductivity was compared.", "properties": {"density": {"bar": "met", "least_change_taken_as_resolved": "12%"}, "Young's modulus": {"bar": "missed, with an error in a change of 21% (23% among films), against a bar of 11% and 64% for predicting no change", "least_change_taken_as_resolved": "26%"}, "refractive index": {"bar": "missed, with an error in a change of 4.1% among films, against a bar of 3.5% and 19% for predicting no change", "least_change_taken_as_resolved": "7%"}, "dielectric constant κ": {"bar": "missed, with an error in a change of 37% (45% among films), against a bar of 15% and 90% for predicting no change", "least_change_taken_as_resolved": "57%"}, "Tauc gap": {"bar": "missed, with an error in a change of 23%, against a bar of 9% and 39% for predicting no change", "least_change_taken_as_resolved": "26%"}, "mean bond length": {"bar": "missed, with an error in a change of 2.7% among films, against a bar of 2% and 22% for predicting no change", "least_change_taken_as_resolved": "4%"}, "mean coordination number": {"bar": "missed, with an error in a change of 13% (15% among films), against a bar of 10% and 69% for predicting no change", "least_change_taken_as_resolved": "17%"}}}, "atoms_in_the_cell": {"Al": 8, "B": 8, "O": 64, "Si": 20}, "density_g_per_cm3": 2.112, "youngs_modulus_gpa": 49.314, "mean_coordination": 3.806, "mean_bond_length_angstrom": 1.609, "formation_energy_ev_per_atom": -2.867, "static_dielectric_constant": 4.022, "refractive_index": 1.462, "tauc_gap_ev": 7.109, "bulk_modulus_gpa": 34.042, "shear_modulus_gpa": 19.591, "electronic_dielectric_constant": 2.113, "hse06_gap_between_levels_at_gamma_ev": 5.897, "failures": [], "structure_from_the_learned_potential": {"cubic_cell_side_angstrom": 11.443, "positions_angstrom": {"Al": [[1.414, 5.188, 11.14], [8.995, 2.699, 0.009], [10.535, 1.306, 9.443], [0.375, 5.939, 7.074], [11.405, 8.033, 10.533], [3.237, 5.646, 8.747], [9.617, 10.254, 0.304], [6.048, 8.159, 3.213]], "B": [[10.481, 5.336, 2.287], [2.992, 11.011, 3.622], [7.742, 0.159, 4.434], [11.016, 0.485, 6.572], [9.567, 6.834, 8.792], [10.97, 8.644, 3.655], [9.265, 10.34, 3.02], [7.911, 0.6, 1.641]], "O": [[10.136, 6.658, 10.143], [0.017, 5.016, 3.16], [1.934, 10.25, 4.059], [8.529, 10.504, 4.128], [2.235, 4.711, 1.056], [5.33, 6.604, 3.302], [0.202, 7.56, 3.207], [10.297, 1.418, 5.92], [10.669, 0.164, 7.933], [3.62, 6.956, 5.79], [10.896, 1.675, 3.339], [1.946, 6.643, 7.815], [3.037, 11.246, 2.282], [6.346, 9.113, 8.416], [0.687, 6.221, 5.433], [10.354, 6.589, 7.768], [1.414, 7.014, 10.922], [10.572, 2.505, 0.817], [9.427, 3.578, 4.558], [9.168, 2.177, 9.828], [0.419, 4.285, 7.616], [7.91, 10.067, 11.394], [3.139, 9.02, 11.014], [9.177, 5.329, 2.62], [8.546, 5.846, 5.26], [6.798, 11.343, 1.948], [5.2, 9.285, 4.236], [6.974, 4.433, 3.562], [8.871, 9.827, 8.387], [7.982, 1.768, 1.056], [10.853, 5.668, 0.972], [11.37, 4.49, 10.331], [0.406, 0.094, 1.28], [10.627, 8.895, 0.282], [10.114, 9.314, 2.829], [4.42, 4.499, 2.4], [3.927, 0.066, 4.466], [6.273, 8.745, 1.609], [4.187, 10.612, 9.157], [1.881, 8.95, 6.393], [2.4, 5.996, 3.386], [8.309, 7.321, 8.86], [3.878, 8.354, 7.97], [6.538, 0.07, 5.005], [2.17, 4.43, 9.586], [11.359, 9.0, 9.037], [2.756, 0.144, 11.221], [4.833, 4.691, 5.025], [10.3, 11.131, 10.247], [3.489, 6.952, 1.242], [0.59, 2.154, 9.245], [3.79, 6.511, 10.123], [4.878, 10.426, 6.644], [7.554, 7.832, 4.011], [1.667, 2.015, 1.664], [4.39, 5.212, 7.578], [8.313, 1.377, 4.189], [8.756, 4.446, 11.215], [9.177, 11.222, 1.889], [6.211, 6.632, 6.172], [0.644, 11.278, 6.094], [8.105, 8.305, 6.475], [5.257, 10.585, 0.027], [11.177, 9.156, 4.915]], "Si": [[1.089, 9.897, 5.373], [3.09, 7.435, 11.209], [0.046, 1.666, 1.807], [0.762, 3.709, 9.039], [7.826, 8.637, 8.015], [5.169, 10.627, 5.059], [8.489, 4.798, 4.022], [0.885, 6.206, 3.863], [4.789, 5.844, 6.15], [10.334, 10.209, 8.868], [4.857, 9.648, 8.039], [2.046, 0.471, 1.203], [2.818, 7.764, 6.912], [5.451, 5.042, 3.551], [7.58, 7.164, 5.444], [9.776, 2.022, 4.466], [3.853, 10.468, 10.735], [3.2, 5.529, 2.046], [6.561, 10.098, 0.851], [10.061, 5.275, 11.058]]}}, "structure_relaxed_by_dft": {"cubic_cell_side_angstrom": 11.408, "positions_angstrom": {"Al": [[1.305, 5.179, 11.179], [8.934, 2.711, 0.019], [10.502, 1.313, 9.436], [0.392, 5.885, 7.061], [11.393, 8.021, 10.489], [3.242, 5.605, 8.765], [9.596, 10.217, 0.324], [5.982, 8.14, 3.175]], "B": [[10.517, 5.289, 2.259], [2.97, 10.976, 3.605], [7.721, 0.165, 4.447], [10.995, 0.495, 6.569], [9.54, 6.821, 8.753], [10.914, 8.563, 3.628], [9.22, 10.277, 3.024], [7.872, 0.574, 1.633]], "O": [[10.094, 6.665, 10.121], [0.084, 4.94, 3.126], [1.948, 10.181, 4.064], [8.492, 10.464, 4.132], [2.243, 4.701, 1.055], [5.292, 6.578, 3.318], [0.185, 7.476, 3.182], [10.302, 1.463, 5.938], [10.645, 0.181, 7.928], [3.619, 6.916, 5.775], [10.88, 1.677, 3.353], [1.948, 6.588, 7.809], [2.99, 11.208, 2.261], [6.316, 9.107, 8.39], [0.699, 6.167, 5.42], [10.344, 6.547, 7.751], [1.415, 6.99, 10.883], [10.506, 2.546, 0.853], [9.419, 3.596, 4.547], [9.148, 2.211, 9.802], [0.443, 4.226, 7.579], [7.892, 10.012, 11.372], [3.114, 9.009, 10.985], [9.214, 5.337, 2.594], [8.564, 5.89, 5.214], [6.772, 11.261, 1.955], [5.152, 9.291, 4.173], [6.993, 4.453, 3.536], [8.841, 9.814, 8.369], [7.938, 1.743, 1.048], [10.902, 5.593, 0.923], [11.281, 4.468, 10.252], [0.374, 0.117, 1.268], [10.628, 8.88, 0.281], [10.035, 9.225, 2.814], [4.442, 4.472, 2.375], [3.901, 0.109, 4.435], [6.173, 8.676, 1.55], [4.144, 10.598, 9.107], [1.844, 8.879, 6.386], [2.435, 5.971, 3.393], [8.279, 7.307, 8.804], [3.861, 8.325, 7.949], [6.507, 0.088, 4.996], [2.14, 4.44, 9.609], [11.336, 8.987, 9.001], [2.725, 0.167, 11.164], [4.854, 4.645, 5.019], [10.252, 11.112, 10.24], [3.487, 6.944, 1.246], [0.612, 2.129, 9.271], [3.825, 6.523, 10.089], [4.837, 10.385, 6.599], [7.5, 7.84, 3.963], [1.653, 2.035, 1.651], [4.389, 5.189, 7.575], [8.315, 1.375, 4.213], [8.689, 4.462, 11.218], [9.145, 11.176, 1.896], [6.211, 6.612, 6.143], [0.618, 11.206, 6.073], [8.071, 8.328, 6.433], [5.237, 10.581, 11.406], [11.132, 9.093, 4.878]], "Si": [[1.073, 9.831, 5.355], [3.091, 7.417, 11.173], [0.034, 1.69, 1.815], [0.774, 3.684, 9.022], [7.795, 8.633, 7.981], [5.134, 10.622, 5.022], [8.504, 4.822, 3.995], [0.913, 6.148, 3.852], [4.792, 5.809, 6.141], [10.304, 10.196, 8.855], [4.824, 9.628, 8.002], [2.018, 0.488, 1.183], [2.805, 7.712, 6.9], [5.452, 5.014, 3.541], [7.56, 7.18, 5.4], [9.768, 2.039, 4.484], [3.822, 10.455, 10.687], [3.221, 5.512, 2.039], [6.517, 10.041, 0.831], [10.001, 5.264, 11.0]]}}, "run_times": ["melt and quench on the learned potential PET-MAD-S 1.6 (with VASP's single points, to correct its pressure), 6 runs (97 to 100 atoms): 4,349 to 8,444 s each on 4 vCPUs (AMD EPYC).", "r²SCAN+rVV10 relaxation in VASP, 6 runs (97 to 100 atoms): 252 to 565 s each on 16 vCPUs (AMD EPYC, Intel Xeon).", "r²SCAN response to a field in VASP, 4 runs (97 to 100 atoms): 727 to 1,566 s each on 16 vCPUs (AMD EPYC, Intel Xeon).", "r²SCAN response to a field in VASP (again, by damped steps, as the Born charges had missed their sum rule), 3 runs (100 atoms): 1,271 to 2,083 s each on 16 vCPUs (AMD EPYC, Intel Xeon).", "r²SCAN+rVV10 force constants in VASP, 4 runs (97 to 100 atoms): 395 to 726 s each on 16 vCPUs (AMD EPYC, Intel Xeon).", "r²SCAN+rVV10 elastic constants in VASP, 6 runs (97 to 100 atoms): 654 to 1,233 s each on 16 vCPUs (AMD EPYC).", "HSE06 levels in VASP, 4 runs (97 to 100 atoms): 77 to 182 s each on 16 vCPUs (AMD EPYC, Intel Xeon).", "r²SCAN optical spectrum in VASP, 4 runs (97 to 100 atoms): 360 to 509 s each on 16 vCPUs (AMD EPYC, Intel Xeon)."]}